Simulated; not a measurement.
{"formula": "Ag7Zr6F31", "space_group": "R-3", "property": "spin–orbit splittings at the band edges", "method": {"name": "r²SCAN with spin–orbit coupling", "program": "dft", "known_error": "In our tests on 11 semiconductors with no atom heavier than tellurium, r²SCAN's split-off energies were typically 5% under the measured ones (in Carrier and Wei, arXiv:cond-mat/0403409), while its gaps are usually too narrow, and its spin splittings have had only one test against measurement (Sakano et al., arXiv:1205.3005)."}, "notes": ["The bands, and so the gap, were made self-consistent with spin–orbit coupling, with no atom moved.", "The crystal has an inversion, which with time reversal keeps every level twofold, so no band's spins are split.", "The remaining notes are on the crystal's structure and ground state.", "r²SCAN puts Cu's and Ag's filled d levels too high, so such a compound's gap is typically 1 to 2 eV too narrow, and can close."], "structure": {"cell": {"a": 13.959, "c": 9.751}, "sites": [["Ag", "3a", 0, 0, 0], ["Ag", "18f", 0.0287, 0.4453, 0.6568], ["Zr", "18f", 0.0541, 0.8661, 0.3292], ["F", "3b", 0, 0, 0.5], ["F", "18f", 0.0229, 0.4475, 0.9261], ["F", "18f", 0.0363, 0.9108, 0.7174], ["F", "18f", 0.0413, 0.429, 0.4032], ["F", "18f", 0.048, 0.2104, 0.4976], ["F", "18f", 0.0547, 0.8752, 0.1175]], "relaxed_in": "r²SCAN", "starting_structure": "a measured one from the Crystallography Open Database"}, "values": {"r²SCAN_gap_without_the_coupling_eV": 3.28, "r²SCAN_gap_with_the_coupling_eV": 3.18, "valence_top_at": "Γ", "conduction_bottom_at": "Γ", "valence_spin_splitting_meV": 0, "valence_spin_splitting_coefficient_α_eV_Å": 0, "conduction_spin_splitting_meV": 0, "conduction_spin_splitting_coefficient_α_eV_Å": 0}, "ground_state": {"method": "r²SCAN", "program": "dft", "energy_above_hull_meV_per_atom": 0, "magnetic_order": "none"}, "notes_on_the_results": {"notes": ["Without the coupling, neither edge is a threefold level that lies clear of the other bands, so no split-off energy is given."]}, "run_times": {"this_property": ["r²SCAN+SOC single point with band energies (44 atoms, 3×3×3 k-mesh, with a search for the band edges over many further k-points): 42 s on 16 vCPUs (AMD EPYC)."]}}